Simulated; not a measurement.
{"formula": "BaZn3", "space_group": "P6_3/mmc", "property": "relaxed structure and formation energy", "method": {"name": "r²SCAN", "program": "dft", "known_error": "On alloys and other crystals with few anions or none in our tests, it missed measured formation enthalpies by 0.05 eV per atom and volumes by 1.5% on average. Its competing phases and elements may have used any of our builds. Put on one zero, their energies agreed within 0.13 meV per atom in nine of ten, but about one magnetic run in fifty ended in another state."}, "notes": ["A learned potential took the relaxation's first steps, and DFT finished it. No distortion of lower symmetry was looked for, except any that an order of spins or orbitals brings, so the crystal may be unstable against one.", "The hull is built from a list of measured and predicted phases of these elements, in the same method. Most of those were relaxed by a learned potential and then loosely by DFT, which in a few left the potential's cell as it was.", "The states at the Fermi level are averaged over about 0.1 eV.", "The formation energy is relative to bcc Ba and hcp Zn."], "structure": {"cell": {"a": 7.473, "c": 4.249}, "sites": [["Ba", "2c", "1/3", "2/3", 0.25], ["Zn", "6h", 0.8816, 0.7632, 0.25]], "relaxed_in": "r²SCAN", "before_relaxation": {"source": "a calculated one from the Alexandria database", "space_group": "P6_3/mmc", "cell": {"a": 7.49, "c": 4.341}, "sites": [["Ba", "2c", "1/3", "2/3", 0.25], ["Zn", "6h", 0.8788, 0.7576, 0.25]]}}, "values": {"formation_energy_eV_per_atom": -0.185, "energy_above_hull_meV_per_atom": 59, "cohesive_energy_eV_per_atom": 1.8, "band_gap_eV": 0.0, "states_at_fermi_level_per_eV_per_atom": 0.46, "unenhanced_sommerfeld_coefficient_mJ_per_K2_per_mol_of_atoms": 1.09, "density_g_per_cm3": 5.39, "volume_Å3_per_atom": 25.68, "magnetic_order": "none", "dimensions_of_bonding": 3, "is_polar": false, "nearest_neighbours_Å": {"Zn–Zn": 2.62, "Ba–Zn": 3.5}, "neighbours": {"Ba": "12 Zn (6 at 3.50 and 6 at 3.79 Å)", "Zn": "6 Zn (4 at 2.62 and 2 at 2.65 Å) and 4 Ba (2 at 3.50 and 2 at 3.79 Å) [2 more Zn at 3.73 Å]"}, "lowest_mixture_of_other_formulas": [{"formula": "BaZn5", "space_group": "Cmcm", "share_of_atoms": 0.643, "formation_energy_eV_per_atom": -0.26, "structure_is_from": "the Materials Project"}, {"formula": "Ba2Zn3", "space_group": "Immm", "share_of_atoms": 0.357, "formation_energy_eV_per_atom": -0.215, "structure_is_from": "Alexandria"}], "energy_above_that_mixture_meV_per_atom": 59}, "notes_on_the_results": {"notes": ["Another structure of this formula, one from OQMD in space group Pmmn, lies 37 meV per atom below the crystal. That structure has a formation energy of −0.223 eV per atom and 24.4 Å³ per atom, and is listed with 8 atoms in its primitive cell. On its own mesh of k-points, that structure's gap is zero in r²SCAN.", "The relaxed crystal is itself among the listed phases, one built by analogy with a form of BaHg₃.", "No lower state came from starting with parallel spins."]}, "run_times": {"relaxation_and_ground_state": ["The learned potential PET-MAD, first guess at the structure, which DFT may not use (8 atoms): 12 s on 4 vCPUs (Intel Xeon).", "r²SCAN single point, 5 runs (8 atoms): from 11 s (225 k-points, light settings) to 23 s (588 k-points) on 4 vCPUs (Intel Xeon), summing to 79 s.", "r²SCAN relaxation (8 atoms, 225 k-points, 5 steps): 21 s on 4 vCPUs (Intel Xeon).", "r²SCAN single point with band energies (8 atoms, 243 k-points, bands at 120 k-points): 15 s on 4 vCPUs (AMD EPYC).", "Together these used 8.5 vCPU-minutes."]}}